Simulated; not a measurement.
{"formula": "Ba4Te3S", "space_group": "Pmmm", "property": "lattice thermal conductivity", "of": {"temperature_K": 300}, "method": {"name": "the phonons' Boltzmann equation with three-phonon, four-phonon and isotope scattering, and wave-like tunnelling between branches, on forces from r²SCAN+rVV10", "program": "The DFT code, phono3py 4.13 and FourPhonon 1.3, with our own scripts for the force constants", "known_error": "In our test of r²SCAN near 300 K on 7 crystals with such strongly damped phonons, it was typically a factor of 1.4 from the measured value, and mostly too low."}, "notes": ["Te and S are ordered here on sites with like surroundings, over which a real sample may mix them at random. The conductivity is the ordered model's. Scattering by disorder is left out, so the disordered alloy's may be several times lower, above all where it mixes unlike masses.", "The conductivity is a mean over directions, for the perfect lattice as it is at 0 K, whether or not that survives to this temperature.", "The force constants were fitted to the forces in 140 randomly displaced supercells, with Born charges found by perturbation theory with r²SCAN.", "The strongest bonds set the cubic forces' share, which says little of a loosely held atom.", "The carriers' medians are weighted by the heat that each mode carries, and that of the free path needn't be the product of the other two. These medians follow whichever modes still carry the heat, so more scattering can raise them.", "Branches are counted from the lowest at each wavevector.", "The phonons' mesh has 1,155 wavevectors, and a listed mode's share of the heat is that of all its equivalent wavevectors together. The modes nearest Γ also stand for the longer waves that the mesh misses, so their shares, and those of the lowest frequencies, depend on the mesh. The four-phonon rates are sampled at random, so the lifetime and share of a mode that is scattered mostly that way can be far off.", "Tunnelling between branches is in the conductivity, and is left out of the shares of the heat and of the medians.", "An element's sites are numbered in the order in which the structure lists them.", "Wavevectors q are in the reciprocal axes of the conventional cell.", "The values leave out spin–orbit coupling.", "The remaining notes are on the crystal's structure and ground state.", "The gap in r²SCAN+rVV10 is typically 20 to 30% too narrow, by our tests.", "With spin–orbit coupling a gap in r²SCAN+rVV10 is usually too narrow, so it needn't be nearer the real one than the gap without."], "caution": "Some of these results are doubtful; see the notes after them.", "structure": {"cell": {"a": 4.831, "b": 6.895, "c": 9.742}, "sites": [["Ba", "1a", 0, 0, 0], ["Ba", "1c", 0, 0, 0.5], ["Ba", "2t", 0.5, 0.5, 0.2701], ["Te", "1e", 0, 0.5, 0], ["Te", "2s", 0.5, 0, 0.2527], ["S", "1g", 0, 0.5, 0.5]], "relaxed_in": "r²SCAN+rVV10", "starting_structure": "a calculated one from the Open Quantum Materials Database"}, "values": {"conductivity_W_per_m_K": 2.1, "conductivity_by_axis_W_per_m_K": {"a": 1.9, "b": 2.3, "c": 1.9}, "isotopically_pure_conductivity_W_per_m_K": 2.1, "conductivity_in_100_nm_grains_W_per_m_K": 1.5, "conductivity_by_axis_within_one_100_nm_grain_W_per_m_K": {"a": 1.5, "b": 1.7, "c": 1.4}, "frequency_below_which_heat_is_carried_in_100_nm_grains_cm-1": {"50%": 56, "90%": 93}, "percent_of_heat_by_the_lowest_three_branches_in_100_nm_grains": 39, "lattice_thermal_diffusivity_mm2_per_s": 2.1, "isochoric_heat_capacity_MJ_per_m3_K": 1.0, "heat_carriers": {"median_free_path_nm": 14, "median_speed_km_per_s": 1.6, "median_lifetime_ps": 8.1, "percent_of_heat_capacity_that_carries_half_the_heat": 3.5}, "frequency_below_which_heat_is_carried_cm-1": {"50%": 46, "90%": 87}, "percent_of_heat_by_frequency_cm-1": {"0 to 20": 27, "20 to 40": 16, "40 to 60": 24, "60 to 80": 18, "80 to 100": 9, "100 to 120": 3, "over 120": 2}, "percent_of_heat_by_branch": {"1": 24, "2": 16, "3": 13, "4": 7, "5": 5, "6": 4, "7 to 24": 30}, "modes_that_carry_the_most_heat": [{"branch": 1, "at": "q = (1/15, 1/11, 1/7)", "equivalent_wavevectors": 8, "frequency_cm-1": 13, "speed_km_per_s": 1.6, "lifetime_ps": 190, "percent_of_heat": 3.3}, {"branch": 1, "at": "q = (1/15, 0, 0)", "equivalent_wavevectors": 2, "frequency_cm-1": 7, "speed_km_per_s": 1.6, "lifetime_ps": 480, "percent_of_heat": 2.6}, {"branch": 1, "at": "q = (0, 0, 1/7)", "equivalent_wavevectors": 2, "frequency_cm-1": 8, "speed_km_per_s": 1.6, "lifetime_ps": 400, "percent_of_heat": 2.4}, {"branch": 2, "at": "q = (1/15, 0, 1/7)", "equivalent_wavevectors": 4, "frequency_cm-1": 11, "speed_km_per_s": 1.6, "lifetime_ps": 240, "percent_of_heat": 2.3}, {"branch": 1, "at": "q = (0, 1/11, 0)", "equivalent_wavevectors": 2, "frequency_cm-1": 7, "speed_km_per_s": 1.6, "lifetime_ps": 440, "percent_of_heat": 2.3}, {"branch": 2, "at": "q = (0, 1/11, 0)", "equivalent_wavevectors": 2, "frequency_cm-1": 7, "speed_km_per_s": 1.6, "lifetime_ps": 440, "percent_of_heat": 2.3}, {"branch": 1, "at": "q = (1/15, 0, 1/7)", "equivalent_wavevectors": 4, "frequency_cm-1": 11, "speed_km_per_s": 1.5, "lifetime_ps": 220, "percent_of_heat": 1.9}, {"branch": 1, "at": "q = (1/15, 2/11, 1/7)", "equivalent_wavevectors": 8, "frequency_cm-1": 18, "speed_km_per_s": 1.6, "lifetime_ps": 100, "percent_of_heat": 1.4}], "heat_capacity_weighted_anharmonic_linewidth_percent_of_frequency": 5.4, "that_linewidth_without_four_phonon_scattering_percent": 3.0, "cubic_forces_at_classical_thermal_displacements_percent_of_harmonic": 20, "four_phonon_percent_of_heat_carrying_phonons_scattering": 21, "tunnelling_percent_of_conductivity": 9}, "ground_state": {"method": "r²SCAN+rVV10", "program": "dft", "energy_above_hull_meV_per_atom": 41, "magnetic_order": "none"}, "notes_on_the_results": {"notes": ["The conductivity would be 38% higher without four-phonon scattering, and 1% lower in the relaxation-time approximation.", "Our own correction for the longest sound waves, which phono3py's mesh samples poorly, gives 8% of the conductivity.", "The grains' walls are taken to scatter every phonon. The conductivity in grains includes 0.19 W/(m K) of tunnelling, which was calculated again with the walls' scattering added to the modes' widths. The values by axis within one grain include tunnelling.", "Tunnelling isn't calculated again for the mean values without four-phonon scattering and with one isotope of each element, but is held at 0.19 W/(m K).", "By the fitted force constants, the lowest optical mode at Γ is 38 cm⁻¹, moving the atoms mostly along b, with 86% of its kinetic energy on Ba (78% on Ba2); and the lowest mode of the waves that double the cell, at q = (0, 0, 1/2), is 26 cm⁻¹, moving the atoms mostly along b, with 78% of its kinetic energy on Ba (52% on Ba2 and 26% on Ba3) and 21% on Te (21% on Te2). Under 40 cm⁻¹ the fit can be off by tens of cm⁻¹, and can hide a weak instability. A mode can be low because its atoms are heavy, so these shares needn't show which atom is held most loosely.", "At 300 K its phonons are strongly damped. Heat then also shifts their frequencies, which is left out, and can change the value by a third or more.", "A separate calculation of its harmonic spectrum, by frozen waves, found no imaginary mode at its own wavevectors.", "The remaining notes are on the crystal's structure and ground state.", "The crystal's relaxation began in space group Pmm2 with 8 atoms in the primitive cell, and ended within 0.03 Å of the higher symmetry of space group Pmmm.", "Another structure of this formula, one from Alexandria in space group P2/c, lies 9 meV per atom below the crystal."]}, "run_times": {"this_property": ["Drawing of randomly displaced supercells: 1 s on 4 vCPUs (Intel Xeon).", "r²SCAN+rVV10 single point, 138 runs: from 5 s (24 atoms, 2×2×2 k-mesh) to 32 s (40 atoms, 8 k-points) on 16 vCPUs, summing to 27 min.", "r²SCAN+rVV10 single point, 6 runs (32 atoms, 4 k-points): 17 to 19 s each on 4 vCPUs (AMD EPYC), summing to 1.8 min.", "r²SCAN DFPT permittivity and Born charges with their ground state (8 atoms, 48 k-points, further k-points of its own for the field's response): 33 s on 16 vCPUs (AMD EPYC).", "phono3py and FourPhonon, phonon Boltzmann transport with three-phonon scattering and randomly sampled four-phonon processes, after a fit of force constants to given forces (8 atoms, 1,155 three-phonon q-points): 2.5 min on 16 vCPUs (AMD EPYC).", "Together these used 8.1 vCPU-hours."]}}